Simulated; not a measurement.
{"formula": "LiLaIn2Cl6", "space_group": "C2/m", "property": "electric field gradients and quadrupole couplings", "method": {"name": "r²SCAN+rVV10", "program": "dft", "known_error": "In our tests on 74 crystals, 83 quadrupole couplings of various elements lay typically 10% from the measured ones, and within 25% four times in five, though small ones can be far off."}, "notes": ["The gradients are for atoms at rest. Vzz is the tensor's principal value of largest size. A coupling is the size of eQVzz/h, for the isotope's tabulated quadrupole moment Q (Stone, IAEA, INDC(NDS)-0833, 2021). A site's number counts its element's sites in the structure's order.", "Spin–orbit coupling is left out, which can move the gradients at and beside In. In our tests it moved some heavy elements' by next to nothing, and Bi's in Bi₂Se₃ by over half.", "The remaining notes are on the crystal's structure and ground state.", "The gap of a halide in r²SCAN+rVV10 is typically 25 to 35% too narrow, by our tests."], "caution": "Some of these results are doubtful; see the notes after them.", "structure": {"cell": {"a": 12.44, "b": 7.218, "c": 7.567, "beta": 125.14}, "sites": [["Li", "2a", 0, 0, 0], ["La", "2d", 0, 0.5, 0.5], ["In", "4i", 0.2644, 0, 0.7894], ["Cl", "4i", 0.2359, 0, 0.3267], ["Cl", "8j", 0.0555, 0.244, 0.8178]], "relaxed_in": "r²SCAN+rVV10", "starting_structure": "a calculated one from the Alexandria database"}, "values": {"sites": {"Li": {"Vzz_1e21_V_per_m2": -0.03, "asymmetry": 0.57, "isotope": "7Li", "quadrupole_coupling_size_MHz": 0.029, "highest_NQR_line_MHz": 0.016}, "La": {"Vzz_1e21_V_per_m2": 6.61, "asymmetry": 0.84, "isotope": "139La", "quadrupole_coupling_size_MHz": 32.9, "highest_NQR_line_MHz": 6.52}, "In": {"Vzz_1e21_V_per_m2": -1.92, "asymmetry": 0.79, "isotope": "115In", "quadrupole_coupling_size_MHz": 35.8, "highest_NQR_line_MHz": 5.66}, "Cl1": {"Vzz_1e21_V_per_m2": 1.91, "asymmetry": 0.24, "Vzz_axis": "towards a neighbouring Li", "isotope": "35Cl", "quadrupole_coupling_size_MHz": 3.77, "highest_NQR_line_MHz": 1.91}, "Cl2": {"Vzz_1e21_V_per_m2": -1.37, "asymmetry": 0.95, "Vzz_axis": "at 73° to its shortest bond (to Li)", "isotope": "35Cl", "quadrupole_coupling_size_MHz": 2.71, "highest_NQR_line_MHz": 1.54}}}, "ground_state": {"method": "r²SCAN+rVV10", "program": "dft", "energy_above_hull_meV_per_atom": 77, "magnetic_order": "none"}, "notes_on_the_results": {"notes": ["By Löwdin's projections, Cl1's p orbital along the axis of Vzz holds 1.81 electrons, and the two across it 1.85 each on average; Cl2's p orbital along the axis of Vzz holds 1.85 electrons, and the two across it 1.82 each on average. These counts move charge from anions to cations, so they compare only between sites with like neighbours, and to about 0.03 electron. In our tests an imbalance of under 0.2 electron followed the gradient poorly.", "Where the asymmetry is near 1, Vzz's sign and axis say little."]}, "run_times": {"this_property": ["r²SCAN+rVV10 single point with electric field gradients (10 atoms, 144 k-points): 12 s on 16 vCPUs (Intel Xeon).", "r²SCAN+rVV10 single point (10 atoms, 144 k-points): 10 s on 16 vCPUs (Intel Xeon).", "Together these used 5.9 vCPU-minutes."]}}